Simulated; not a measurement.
{"formula": "C10H8N2O3S", "space_group": "P-1", "property": "electric field gradients and quadrupole couplings", "method": {"name": "r²SCAN+rVV10", "program": "dft", "known_error": "In our tests on 74 crystals, 83 quadrupole couplings of various elements lay typically 10% from the measured ones, and within 25% four times in five, though small ones can be far off."}, "notes": ["The gradients are for atoms at rest. Vzz is the tensor's principal value of largest size. A coupling is the size of eQVzz/h, for the isotope's tabulated quadrupole moment Q (Stone, IAEA, INDC(NDS)-0833, 2021). A site's number counts its element's sites in the structure's order.", "Our tests had no ²H, and no ¹⁴N in a molecule. Where water or a CH₃, NH₃ or NH₄ group turns, a measured coupling is an average, and can be far smaller.", "The remaining notes are on the crystal's structure and ground state.", "In a crystal of molecules, the gap in r²SCAN+rVV10 was typically 35 to 45% narrower than by G₀W₀ in our tests."], "caution": "Some of these results are doubtful; see the notes after them.", "values": {"sites": {"C1": {"Vzz_1e21_V_per_m2": 3.11, "asymmetry": 0.57}, "C2": {"Vzz_1e21_V_per_m2": 2.32, "asymmetry": 0.76}, "C3": {"Vzz_1e21_V_per_m2": -3.38, "asymmetry": 0.82}, "C4": {"Vzz_1e21_V_per_m2": 2.27, "asymmetry": 0.57}, "C5": {"Vzz_1e21_V_per_m2": -2.85, "asymmetry": 0.6}, "C6": {"Vzz_1e21_V_per_m2": 3.67, "asymmetry": 0.07}, "C7": {"Vzz_1e21_V_per_m2": 4.33, "asymmetry": 0.09}, "C8": {"Vzz_1e21_V_per_m2": 3.01, "asymmetry": 0.1}, "C9": {"Vzz_1e21_V_per_m2": 3.42, "asymmetry": 0.26}, "C10": {"Vzz_1e21_V_per_m2": 3.18, "asymmetry": 0.23}, "H1": {"Vzz_1e21_V_per_m2": 2.57, "asymmetry": 0.15, "isotope": "2H", "quadrupole_coupling_size_MHz": 0.178, "highest_NQR_line_MHz": 0.14}, "H2": {"Vzz_1e21_V_per_m2": 2.84, "asymmetry": 0.05, "isotope": "2H", "quadrupole_coupling_size_MHz": 0.197, "highest_NQR_line_MHz": 0.15}, "H3": {"Vzz_1e21_V_per_m2": 2.88, "asymmetry": 0.06, "isotope": "2H", "quadrupole_coupling_size_MHz": 0.199, "highest_NQR_line_MHz": 0.152}, "H4": {"Vzz_1e21_V_per_m2": 2.75, "asymmetry": 0.02, "isotope": "2H", "quadrupole_coupling_size_MHz": 0.19, "highest_NQR_line_MHz": 0.144}, "H5": {"Vzz_1e21_V_per_m2": 2.86, "asymmetry": 0.06, "isotope": "2H", "quadrupole_coupling_size_MHz": 0.197, "highest_NQR_line_MHz": 0.151}, "H6": {"Vzz_1e21_V_per_m2": 2.77, "asymmetry": 0.08, "isotope": "2H", "quadrupole_coupling_size_MHz": 0.191, "highest_NQR_line_MHz": 0.148}, "H7": {"Vzz_1e21_V_per_m2": 2.7, "asymmetry": 0.06, "isotope": "2H", "quadrupole_coupling_size_MHz": 0.187, "highest_NQR_line_MHz": 0.143}, "H8": {"Vzz_1e21_V_per_m2": 2.83, "asymmetry": 0.04, "isotope": "2H", "quadrupole_coupling_size_MHz": 0.195, "highest_NQR_line_MHz": 0.148}, "O1": {"Vzz_1e21_V_per_m2": 11.6, "asymmetry": 0.22, "isotope": "17O", "quadrupole_coupling_size_MHz": 7.21, "highest_NQR_line_MHz": 2.14}, "O2": {"Vzz_1e21_V_per_m2": 12.1, "asymmetry": 0.19, "isotope": "17O", "quadrupole_coupling_size_MHz": 7.47, "highest_NQR_line_MHz": 2.23}, "O3": {"Vzz_1e21_V_per_m2": 11.9, "asymmetry": 0.16, "isotope": "17O", "quadrupole_coupling_size_MHz": 7.39, "highest_NQR_line_MHz": 2.2}, "N1": {"Vzz_1e21_V_per_m2": -9.69, "asymmetry": 0.27, "Vzz_axis": "at 57° to its shortest bond (to C)", "isotope": "14N", "quadrupole_coupling_size_MHz": 4.79, "highest_NQR_line_MHz": 3.92}, "N2": {"Vzz_1e21_V_per_m2": 2.24, "asymmetry": 0.05, "Vzz_axis": "at 86° to the line to its nearest atom, an H", "isotope": "14N", "quadrupole_coupling_size_MHz": 1.1, "highest_NQR_line_MHz": 0.841}, "S": {"Vzz_1e21_V_per_m2": -1.33, "asymmetry": 0.84, "isotope": "33S", "quadrupole_coupling_size_MHz": 2.23, "highest_NQR_line_MHz": 1.24}}}, "structure": {"cell": {"a": 6.081, "b": 6.791, "c": 11.423, "alpha": 100.63, "beta": 99.64, "gamma": 96.6}, "sites": [["C", "2i", 0.0046, 0.2418, 0.0278], ["C", "2i", 0.1375, 0.7577, 0.8886], ["C", "2i", 0.2355, 0.81, 0.4441], ["C", "2i", 0.2855, 0.7499, 0.1257], ["C", "2i", 0.3516, 0.749, 0.2553], ["C", "2i", 0.3654, 0.7522, 0.9277], ["C", "2i", 0.4152, 0.3104, 0.5677], ["C", "2i", 0.4416, 0.7487, 0.0488], ["C", "2i", 0.427, 0.7503, 0.5011], ["C", "2i", 0.4531, 0.312, 0.6911], ["H", "2i", 0.0643, 0.8641, 0.2865], ["H", "2i", 0.1065, 0.8612, 0.4916], ["H", "2i", 0.1822, 0.2373, 0.0577], ["H", "2i", 0.2639, 0.3606, 0.5259], ["H", "2i", 0.3328, 0.3638, 0.745], ["H", "2i", 0.381, 0.2485, 0.9152], ["H", "2i", 0.48, 0.7535, 0.8642], ["H", "2i", 0.4522, 0.7525, 0.5972], ["O", "2i", 0.0797, 0.5853, 0.6623], ["O", "2i", 0.1346, 0.9533, 0.7135], ["O", "2i", 0.2184, 0.2372, 0.2673], ["N", "2i", 0.0654, 0.7538, 0.0878], ["N", "2i", 0.2045, 0.8092, 0.3256], ["S", "2i", 0.0222, 0.7636, 0.7357]], "relaxed_in": "r²SCAN+rVV10", "starting_structure": "a measured one from the Crystallography Open Database"}, "ground_state": {"method": "r²SCAN+rVV10", "program": "dft", "energy_above_hull_meV_per_atom": 236, "magnetic_order": "none"}, "notes_on_the_results": {"notes": ["By Löwdin's projections, N1's p orbital along the axis of Vzz holds 1.61 electrons, and the two across it 1.14 each on average; N2's p orbital along the axis of Vzz holds 1.19 electrons, and the two across it 1.36 each on average. These counts move charge from anions to cations, so they compare only between sites with like neighbours, and to about 0.03 electron. In our tests such counts followed large changes of a gradient, but not always those of about 10%.", "Where the asymmetry is near 1, Vzz's sign and axis say little.", "The remaining notes are on the crystal's structure and ground state.", "Its volume ends 6% smaller than in the measured structure from which it began. The calculation leaves out thermal and zero-point expansion."]}, "run_times": {"this_property": ["r²SCAN+rVV10 single point with electric field gradients (48 atoms, 90 k-points): 16 s on 16 vCPUs (AMD EPYC).", "r²SCAN+rVV10 single point (48 atoms, 90 k-points): 24 s on 16 vCPUs (AMD EPYC).", "Together these used 11 vCPU-minutes."]}}